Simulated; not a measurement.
{"formula": "Ni5CuZn3", "space_group": "P-62m", "property": "relaxed structure and formation energy", "method": {"name": "r²SCAN", "program": "dft", "known_error": "On magnetic metals in our tests, it missed measured formation enthalpies by 0.08 eV per atom and volumes by 2% on average. Its competing phases and elements may have used any of our builds. Put on one zero, their energies agreed within 0.13 meV per atom in nine of ten, but about one magnetic run in fifty ended in another state."}, "notes": ["A learned potential took the relaxation's first steps, and DFT finished it. No distortion of lower symmetry was looked for, except any that an order of spins or orbitals brings, so the crystal may be unstable against one.", "The hull is built from a list of measured and predicted phases of these elements, in the same method. Most of those were relaxed by a learned potential and then loosely by DFT, which in a few left the potential's cell as it was.", "In our tests the cohesive energies of 22 transition metals missed by 0.4 eV per atom on average, and a compound carries its elements' errors in proportion.", "The states at the Fermi level are averaged over about 0.1 eV.", "A label such as Ni1 counts that element's sites, in the structure's order.", "The formation energy is relative to ferromagnetic fcc Ni, fcc Cu and hcp Zn.", "Our list of phases has no other structure of this formula, so none was compared."], "caution": "Some of these results are doubtful; see the notes after them.", "structure": {"cell": {"a": 6.853, "c": 2.526}, "sites": [["Ni", "2c", "1/3", "2/3", 0], ["Ni", "3f", 0.3074, 0, 0], ["Cu", "1b", 0, 0, 0.5], ["Zn", "3g", 0.6363, 0, 0.5]], "relaxed_in": "r²SCAN", "before_relaxation": {"source": "a calculated one from the Alexandria database", "space_group": "P-62m", "cell": {"a": 6.942, "c": 2.567}, "sites": [["Ni", "2c", "1/3", "2/3", 0], ["Ni", "3f", 0.306, 0, 0], ["Cu", "1b", 0, 0, 0.5], ["Zn", "3g", 0.6352, 0, 0.5]]}}, "values": {"formation_energy_eV_per_atom": -0.078, "energy_above_hull_meV_per_atom": 91, "cohesive_energy_eV_per_atom": 3.59, "band_gap_eV": 0.0, "states_at_fermi_level_per_eV_per_atom": 0.65, "unenhanced_sommerfeld_coefficient_mJ_per_K2_per_mol_of_atoms": 1.52, "density_g_per_cm3": 8.94, "volume_Å3_per_atom": 11.42, "magnetic_order": "ferromagnetic", "kind_of_order_is_decided_in_this_method": false, "net_moment_μB_per_formula_unit": 1.01, "dimensions_of_bonding": 3, "is_polar": false, "nearest_neighbours_Å": {"Ni–Ni": 2.38, "Ni–Cu": 2.46, "Cu–Zn": 2.49}, "neighbours": {"Ni1": "5 Ni (3 at 2.38 and 2 at 2.53 Å) and 6 Zn at 2.53 Å", "Ni2": "4 Ni (2 at 2.38 and 2 at 2.53 Å), 2 Cu at 2.46 Å and 6 Zn (2 at 2.58 and 4 at 2.64 Å) [anticuboctahedron]", "Cu": "6 Ni at 2.46 Å, 3 Zn at 2.49 Å and 2 Cu at 2.53 Å", "Zn": "1 Cu at 2.49 Å, 2 Zn at 2.53 Å and 10 Ni (4 at 2.53, 2 at 2.58 and 4 at 2.64 Å)"}, "lowest_mixture_of_other_formulas": [{"formula": "NiZn", "space_group": "P4/mmm", "share_of_atoms": 0.667, "formation_energy_eV_per_atom": -0.254, "structure_is_from": "the Materials Project"}, {"formula": "Ni", "share_of_atoms": 0.222}, {"formula": "Cu", "share_of_atoms": 0.111}], "energy_above_that_mixture_meV_per_atom": 91}, "notes_on_the_results": {"notes": ["The magnetic order is undecided, since the lowest states are too close to rank with confidence. DFT often gives a metal weak moments that the real one lacks, so this one's may not be real."]}, "run_times": {"relaxation_and_ground_state": ["The learned potential PET-OMat, first guess at the structure, which DFT may not use (9 atoms): 13 s on 4 vCPUs (AMD EPYC).", "r²SCAN single point, 9 runs: from 12 s (9 atoms, 350 k-points, light settings) to 72 s (9 atoms, 1,280 k-points, spin-polarised) on 4 vCPUs (Intel Xeon), summing to 6.0 min.", "r²SCAN single point (9 atoms, 350 k-points, spin-polarised, light settings): 11 s on 16 vCPUs (AMD EPYC).", "r²SCAN relaxation (9 atoms, 540 k-points, spin-polarised, 6 steps): 15 s on 16 vCPUs (AMD EPYC).", "r²SCAN single point with band energies (9 atoms, 1,280 k-points, bands at 204 k-points, spin-polarised): 27 s on 16 vCPUs (AMD EPYC).", "Together these used 39 vCPU-minutes."]}}